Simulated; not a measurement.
{"formula": "BP", "space_group": "F-43m", "property": "barrier to an ion's migration", "of": {"ion": "B", "charge": 3, "mechanism": "interstitial", "path": "the easiest"}, "method": {"name": "r²SCAN in a supercell, on paths from nudged elastic bands in the learned potential PET-MAD", "program": "The DFT code, with UPET 0.3.1 and ASE 3.30 for the paths", "known_error": "For insulators' own interstitials we have compared only four barriers with measurements, and plain r²SCAN was 0.2 to 0.4 eV too low for F in three fluorites, and 0.06 for Ag in AgBr."}, "notes": ["Within one search, any second potential only recalculates the energies, with no atom moved, and its figures aren't given here.", "The remaining notes are on the crystal's structure and ground state.", "The gap in r²SCAN is typically 20 to 30% too narrow, by our tests."], "values": {"barrier_eV": null}, "structure": {"cell": {"a": 4.537}, "sites": [["B", "4a", 0, 0, 0], ["P", "4c", 0.25, 0.25, 0.25]], "relaxed_in": "r²SCAN", "starting_structure": "a measured one from the Crystallography Open Database"}, "ground_state": {"method": "r²SCAN", "program": "dft", "energy_above_hull_meV_per_atom": 0, "magnetic_order": "none"}, "notes_on_the_results": {"notes": ["No barrier is given, since with the charge of B as a simple ion, the supercell of one of the interstitial's forms has an empty level that is no higher than the top of the crystal's valence band, so the interstitial wouldn't keep that charge in r²SCAN.", "The search ran in the learned potential PET-MAD, in a supercell of 54 atoms that repeats every 9.6 Å, with the crystal's lattice held. The interstitial is made by adding B³⁺, against a uniform background charge. B has covalent bonds here, so a real interstitial may take a lower charge.", "As the potential relaxes it in this supercell, without DFT, the interstitial can rest in several forms. Form A is at (0.00, 0.00, 0.17), with 2 P at 1.82 Å and 1 B at 1.49 Å. Form B, which is 0.08 eV higher, is at (0.14, 0.14, 0.64), with 3 P at 1.98 Å and 3 B at 1.84 Å. In r²SCAN, form A is the lowest, and form B is 0.08 eV higher.", "Energies are counted from the interstitial's lowest form, and the potential's values, in the same supercell, are in brackets. Those, and the lengths of the hops, come from structures that the potential relaxed and DFT didn't. The interstitial's hops calculated in r²SCAN are one from form A to form A, of 0.75 Å along ⟨100⟩, with its saddle at 0.75 eV (0.35); one from form A to form B, of 1.86 Å, at 1.96 eV (0.58).", "DFT's steps broke off before they had settled the saddle at 0.75 eV and the saddle at 1.96 eV, so each of those energies is only the last step's, and is no result. The potential's own energies, on structures that it relaxed and DFT didn't, give 0.58 eV in this supercell. DFT has no energy for the saddle that limits the path, and each figure that it has comes from a run that broke down, so it is no result.", "The potential's own figures are also in doubt, since the interstitial's forms shift against each other by 0.26 eV between supercells of 54 and 324 atoms."]}, "run_times": {"this_property": ["The learned potential PET-MAD, relaxations and nudged elastic bands for an interstitial's hops (55 atoms, at least 4 paths, minima and saddles relaxed again with 325 atoms): 3.0 min on 16 vCPUs (Intel Xeon).", "The learned potential PET-MAD, finite-difference Hessian to precondition DFT's steps, 4 runs (55 atoms): 40 to 57 s each on 4 vCPUs (AMD EPYC), summing to 3.4 min.", "r²SCAN single point, 28 runs (55 atoms, 1 k-point, charged cell): 7 to 27 s each on 4 vCPUs, summing to 7.1 min.", "Together these used 90 vCPU-minutes."]}}